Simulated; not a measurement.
{"formula": "CaNpO2(SeO3)2", "space_group": "P-1", "property": "orbital make-up of the electronic states", "method": {"name": "r²SCAN+U (U = 1 eV on Np), with Löwdin's projections of the states", "program": "dft", "known_error": "We haven't tested it with a U on an f shell, and without a U another choice of orbitals often changes a share by 10 to 60% of itself, and typically moves a centre by 0.1 eV, or by 0.3 for an early metal's d and 0.7 for a metal's p."}, "notes": ["The DFT code projects the states on free atoms' orbitals, made orthogonal by Löwdin's method, and our own script averages over energy, so counts and shares are approximate.", "A shell's centre is the mean energy of the middle 80% of its filled states, over all its element's atoms, and its marks are the means around their 10% and 90% points. Its count includes its share of the bonds, so a formally empty shell has one too.", "What a shell has below the lowest energy that is counted, as in the 2s bands of N, O and F, is left out, so its count can be short.", "Energies are from the valence-band top, and states are counted down to −12 eV. A shell may have gaps between its marks, so its centre is a mean and needn't be a level. Weight in a distant band can pull a mark far out, and the centre too.", "The U lowers the filled states of the shell that it acts on and raises the empty ones, so these figures depend on its size.", "In reality the 5f states of Np are much changed by spin–orbit coupling and by correlation, which are left out, so their figures are only a rough guide.", "The shares of the highest filled and the lowest empty state are means over any states that are degenerate with them. Those within 0.3 eV can differ, since a flatter band nearby can outweigh that state.", "The rest of the states lies in shells that aren't named, such as most elements' outer s, or in no orbital, as between the atoms. Most metals' empty p shells aren't projected on, so their neighbours' counts and shares take in part of that weight.", "The empty d shell of Ca is projected on for the shares, and not for the counts.", "The d shells of Ca and Np are wide enough to take in part of the neighbours' states, so their weight in the filled states can be too high.", "These states are calculated without spin–orbit coupling, which would split Se 4p.", "The remaining notes are on the crystal's structure and ground state.", "The ground state's moments on neptunium are the spins alone, without the orbital moments that spin–orbit coupling brings. The real moments on neptunium, and their order, may be quite different, or they may vanish.", "With spin–orbit coupling a gap in r²SCAN+U is usually too narrow, so it needn't be nearer the real one than the gap without.", "r²SCAN+U can choose the wrong magnetic order, or give one to a crystal that really has none."], "caution": "The crystal's structure or ground state is in some doubt; see the notes after the results.", "structure": {"cell": {"a": 5.565, "b": 6.666, "c": 11.035, "alpha": 103.41, "beta": 93.55, "gamma": 110.96}, "sites": [["Ca", "2i", 0.1691, 0.248, 0.4368], ["Np", "2i", 0.3327, 0.7345, 0.8315], ["Se", "2i", 0.1872, 0.1865, 0.8738], ["Se", "2i", 0.2381, 0.7057, 0.3519], ["O", "2i", 0.0577, 0.6453, 0.9052], ["O", "2i", 0.0571, 0.5181, 0.649], ["O", "2i", 0.1783, 0.904, 0.4552], ["O", "2i", 0.1713, 0.9782, 0.7464], ["O", "2i", 0.3927, 0.4169, 0.8386], ["O", "2i", 0.3942, 0.181, 0.2483], ["O", "2i", 0.3922, 0.1284, 0.9704], ["O", "2i", 0.4282, 0.6245, 0.4361]], "relaxed_in": "r²SCAN+U (U = 1 eV on Np)", "starting_structure": "a guess, made by putting other elements into another crystal's structure, and relaxing or resizing it with learned potentials"}, "values": {"filled_shells": {"Np 6d": {"electrons_per_atom": 1.6, "centre_eV": -3.71, "lower_mark_eV": -5.8, "upper_mark_eV": -2.1}, "Np 5f": {"electrons_per_atom": 3.6, "centre_eV": -1.69, "lower_mark_eV": -3.2, "upper_mark_eV": -0.3}, "Se 4p": {"electrons_per_atom": 2.1, "centre_eV": -4.62, "lower_mark_eV": -6.0, "upper_mark_eV": -1.1}, "O 2p": {"electrons_per_atom": 4.7, "centre_eV": -2.53, "lower_mark_eV": -5.3, "upper_mark_eV": -0.7}}, "shares_within_0.3_eV_of_the_valence_band_top_percent": {"O 2p": 54, "Np 5f": 27, "Se 4p": 9, "Ca 3d": 1, "the rest": 9}, "shares_within_0.3_eV_of_the_conduction_band_bottom_percent": {"Np 5f": 87, "O 2p": 9, "Se 4p": 1, "Np 6d": 1, "the rest": 2}, "shares_of_the_highest_filled_state_percent": {"O 2p": 70, "Se 4p": 12, "Np 5f": 4, "Ca 3d": 2, "the rest": 12}, "shares_of_the_lowest_empty_state_percent": {"Np 5f": 90, "O 2p": 6, "Se 4p": 2, "Np 6d": 1, "the rest": 1}}, "ground_state": {"method": "r²SCAN+U", "program": "dft", "energy_above_hull_meV_per_atom": 0, "magnetic_order": "antiferromagnetic", "kind_of_order_is_decided_in_this_method": false}, "notes_on_the_results": {"notes": ["The remaining notes are on the crystal's structure and ground state.", "The magnetic order is undecided, since the lowest states are too close to rank with confidence.", "The gap depends on the order: in r²SCAN+U and on the same k-points, another state, with a net moment of 1.0 μB per formula unit, has a gap that is 0.08 eV narrower.", "The electrons with a U may settle in several states, and this is the lowest that a search found in this cell."]}, "run_times": {"this_property": ["r²SCAN+U single point with density of states, 2 runs (24 atoms, 75 k-points, 660-point k-mesh for the density of states, spin-polarised): 16 to 18 min each on 16 vCPUs (Intel Xeon).", "Of these, the runs added for the analysis of the shells (methods run: r²SCAN+U) used 4.8 vCPU-hours.", "Of these, the runs added for the analysis of the band edges (methods run: r²SCAN+U) used 4.4 vCPU-hours.", "A calculation may also rest on runs that weren't added for it."]}}